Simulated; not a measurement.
{"formula": "Ga5P3Se3", "space_group": "Pmm2", "property": "point defect", "of": {"defect": "interstitial Se"}, "method": {"name": "HSE06 supercell at one k-point, with the atoms held where r²SCAN left them after a search in PBEsol, and corrected for its size", "program": "VASP 6.6.1, with our DFT code for the band gap and the permittivities, and pydefect 0.10.1 for the correction"}, "notes": ["Charges from 0 to −2 were calculated, in a supercell of 55 atoms whose images lie 9.5 Å apart. There, at one mean-value k-point, away from Γ, VASP relaxed nine defect structures with PBEsol, and then, with r²SCAN, the best at each charge that the defect held. A relaxation stops, often at its first step in the second functional, once it is predicted to gain under 4 meV more in the first or 8 meV in the second, and that gain is counted. One that runs out of steps may have up to 50 meV left. The size correction (after Kumagai and Oba) uses a static permittivity of 10.4 to 11.9 by axis.", "VASP then ran HSE06 on one of the defect's structures and on the perfect cell, with the atoms held. Those are the states that were stable in r²SCAN or might become so, and the hybrid hasn't tested any other charge. The valence-band top is the perfect cell's highest level, moved by r²SCAN's step from its k-point to the true top, and the gap of 1.6 eV is HSE06's by our DFT code.", "Only its likeliest places were calculated, so a lower one may have been missed. Only the nearest neighbours are listed, so longer bonds may be left out."], "structure": {"cell": {"a": 3.86, "b": 11.578, "c": 5.509}, "sites": [["Ga", "1a", 0, 0, 0], ["Ga", "2g", 0, 0.3365, 0.0084], ["Ga", "2h", 0.5, 0.1632, 0.4969], ["P", "1c", 0.5, 0, 0.7516], ["P", "2g", 0, 0.1667, 0.2493], ["Se", "1b", 0, 0.5, 0.2591], ["Se", "2h", 0.5, 0.3412, 0.7306]], "relaxed_in": "r²SCAN", "starting_structure": "a calculated one, made by putting other elements into a structure from the Materials Project or the Crystallography Open Database and relaxing it with the learned potential PET-OMat"}, "values": {"host_band_gap_eV": 1.59, "stable_charges": [0], "further_charges_may_be_stable": true, "transition_levels": []}, "ground_state": {"method": "r²SCAN", "program": "our DFT code", "energy_above_hull_meV_per_atom": 6, "magnetic_order": "none"}, "notes_on_the_results": {"notes": ["The defect is neutral at every Fermi level, with no level found in the gap. No positive state was found to be stable in the gap. No negative state was found to be stable in the gap.", "Counting from the valence-band top, the study from r²SCAN's energies, in the same gap, has no level in the gap.", "At a charge of 0, it has 2 Ga at 2.53 Å and 2 Se at 2.59 to 2.86 Å, and one Se atom has moved 1.3 Å away from it.", "No run was made at a positive charge, since the search stops where PBEsol shows no level of the defect's own for more holes, so such a state isn't ruled out.", "The remaining notes are on the crystal's structure and ground state.", "At its size, the gap in r²SCAN is typically 20 to 40% too narrow, by our tests, and can be under half the real one."], "on_the_method": {"known_error": "This sort of defect wasn't checked systematically, but donors' levels deeper than 0.1 eV were 0.3 eV from measured ones on average, and anion vacancies' 0.5 eV."}}, "run_times": {"this_property": ["Our DFT code, r²SCAN single point (11 atoms, 32 k-points): 10 s on 4 vCPUs (AMD EPYC).", "Our DFT code, HSE06 single point with band energies (11 atoms, 64 k-points, bands at 4 k-points): 1.8 min on 16 vCPUs (AMD EPYC).", "Our DFT code, r²SCAN single point with band energies (11 atoms, 72 k-points, bands at 4 k-points): 13 s on 4 vCPUs (AMD EPYC).", "Our DFT code, r²SCAN DFPT Γ-point phonons, permittivity and Born charges with their ground state (11 atoms, 100 k-points, 384-point k-mesh for the density and further k-points of its own for the field's response): 87 s on 16 vCPUs (AMD EPYC).", "pydefect, finite-size charge corrections, 6 runs: 2 s each on 4 vCPUs (AMD EPYC), summing to 12 s.", "Its runs, timed or not, include those on the perfect crystal, and the semilocal search for the defect's structures."]}}